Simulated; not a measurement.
{"formula": "LiMn2O4", "space_group": "C2/m", "property": "surface energy and band edges", "of": {"face": "(0 0 1)", "terminations": ["Mn, with Li at 0.66 Å beneath it as cut", "Li, with 4 O at 0.68 Å beneath it as cut"]}, "method": {"name": "r²SCAN+U (U = 1.7 eV on Mn) on a slab", "program": "dft"}, "notes": ["The cut breaks 10.2 Mn–O (1.94 to 2.20 Å) and 6.8 Li–O (1.99 Å) bonds per nm², for the two new faces together.", "The slab's two sides differ, so its energy and stress are their means, and any pair of numbers is in the order of the terminations.", "With a U, the d or f electrons at a face may have several states, and no other was sought.", "The slab is bare and stoichiometric. A learned potential (PET-OMat) chose its cut.", "The remaining notes are on the crystal's structure and ground state.", "In our tests on oxides, the gap in r²SCAN with a U missed measured ones by 0.5 eV on average, and was about as often too wide as too narrow.", "r²SCAN+U can choose the wrong magnetic order, or give one to a crystal that really has none.", "With a U, an order of the d orbitals can distort a crystal far more than it really does."], "caution": "Some of these results are doubtful; see the notes after them.", "values": {"mean_surface_energy_J_per_m2": null, "ionisation_energy_eV": null, "electron_affinity_eV": null}, "structure": {"cell": {"a": 10.359, "b": 5.682, "c": 5.727, "beta": 123.2}, "sites": [["Li", "4i", 0.3878, 0, 0.6369], ["Mn", "2a", 0, 0, 0], ["Mn", "2c", 0, 0, 0.5], ["Mn", "4e", 0.25, 0.25, 0], ["O", "4i", 0.2518, 0, 0.2223], ["O", "4i", 0.2529, 0, 0.7818], ["O", "8j", 0.0271, 0.2264, 0.7763]], "relaxed_in": "r²SCAN+U (U = 1.7 eV on Mn)", "starting_structure": "a measured one from the Crystallography Open Database", "slab": {"atoms": 70, "thickness_A": 24.0, "surface_cell": {"a": 5.68, "b": 5.91, "gamma": 118.7}}}, "ground_state": {"method": "r²SCAN+U", "program": "dft", "energy_above_hull_meV_per_atom": 3, "magnetic_order": "ferrimagnetic"}, "notes_on_the_results": {"notes": ["As cut, the slab has an electric field inside, from a polar cut or from charge that passes between its sides, and it wasn't relaxed. Another termination of this face needn't have one. Such a field tilts a slab's levels, and makes its energy depend on its thickness. So its figures are unreliable, and none is given as a value.", "The remaining notes are on the crystal's structure and ground state.", "The crystal's structure is within 0.1 Å of space group Imma.", "The crystal's relaxation began in space group Fd-3m with 14 atoms in the primitive cell, and didn't keep that symmetry."], "on_the_method": {"known_error": "None applies, since it gives no value."}}, "run_times": {"this_property": ["The learned potential PET-OMat, first guess at the structure, which DFT may not use (14 atoms): 11 s on 4 vCPUs (AMD EPYC).", "The learned potential PET-OMat, screening and relaxations of candidate slabs, 3 runs (at most 96 atoms): from 1.9 min (1 face) to 8.1 min (12 faces) on 16 vCPUs, summing to 12 min.", "r²SCAN+U single point, 26 runs (spin-polarised): from 10 s (14 atoms, 200 k-points) to 58 min (140 atoms, 16 k-points, cell with vacuum) on 16 vCPUs, summing to 2.1 h.", "r²SCAN+U single point (140 atoms, 49 k-points, spin-polarised, cell with vacuum): 19 min on 32 vCPUs (Intel Xeon).", "r²SCAN+U relaxation in a fixed cell, 14 runs (spin-polarised): from 49 s (14 atoms, 200 k-points, 8 steps) to 43 min (140 atoms, 12 k-points, cell with vacuum, 9 steps) on 16 vCPUs (Intel Xeon), summing to 1.9 h.", "r²SCAN+U single point with band energies, 4 runs (spin-polarised, cell with vacuum): from 6.2 min (70 atoms, 25 k-points, bands at 38 k-points) to 21 min (140 atoms, 15 k-points, bands at 22 k-points) on 16 vCPUs, summing to 43 min.", "r²SCAN+U single point with band energies, 2 runs (14 atoms, bands at 1 k-point, spin-polarised): 13 s (48 k-points) and 20 s (5×5×5 k-mesh) on 4 vCPUs (Intel Xeon).", "HSE06 single point with band energies (14 atoms, 48 k-points, bands at 5 k-points, spin-polarised): 26 s on 16 vCPUs (AMD EPYC).", "HSE06 single point, 2 runs (42 atoms, 9 k-points, spin-polarised, cell with vacuum): 17 to 31 min each on 16 vCPUs (Intel Xeon).", "HSE06 single point, 2 runs (84 atoms, 6 k-points, spin-polarised, cell with vacuum): 85 min to 1.8 h each on 32 vCPUs (Intel Xeon).", "Together these used 206 vCPU-hours.", "These runs were for 6 cuts of its faces together."]}}